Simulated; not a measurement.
{"formula": "Pt12CuSn3", "space_group": "P4/mmm", "property": "Mössbauer parameters", "of": {"nucleus": "119Sn"}, "method": {"name": "r²SCAN", "program": "dft", "known_error": "In our tests its isomer shifts missed 27 measured ones by 0.12 mm/s on average, and its splittings were typically a quarter off, and too large for tin(II)."}, "notes": ["The parameters are for atoms at rest. Velocities are for the γ ray of 23.87 keV. The splitting has the sign of eQVzz, for the excited level's tabulated quadrupole moment Q of −132 mb (Stone, IAEA, INDC(NDS)-0833, 2021). A site's number counts its element's sites in the structure's order.", "The isomer shift is against CaSnO₃ or SnO₂, from the density at the nucleus by a straight line that is fitted to the measured shifts of 27 sites. How well it ranks similar crystals hasn't been tested.", "Spin–orbit coupling is left out, which can move the gradients at and beside Pt and Sn. In our tests it moved some heavy elements' by next to nothing, and Bi's in Bi₂Se₃ by over half."], "structure": {"cell": {"a": 3.984, "c": 15.965}, "sites": [["Pt", "1a", 0, 0, 0], ["Pt", "1b", 0, 0, 0.5], ["Pt", "2g", 0, 0, 0.247], ["Pt", "4i", 0, 0.5, 0.1169], ["Pt", "4i", 0, 0.5, 0.3726], ["Cu", "1c", 0.5, 0.5, 0], ["Sn", "1d", 0.5, 0.5, 0.5], ["Sn", "2h", 0.5, 0.5, 0.2403]], "relaxed_in": "r²SCAN", "starting_structure": "a calculated one from the Alexandria database"}, "values": {"sites": {"Sn1": {"isomer_shift_mm_per_s": 1.39, "quadrupole_splitting_mm_per_s": -0.08, "Vzz_1e21_V_per_m2": 0.91, "asymmetry": 0, "Vzz_axis": "along c"}, "Sn2": {"isomer_shift_mm_per_s": 1.4, "quadrupole_splitting_mm_per_s": -0.01, "Vzz_1e21_V_per_m2": 0.132, "asymmetry": 0, "Vzz_axis": "along c"}}, "mean_isomer_shift_mm_per_s": 1.4}, "ground_state": {"method": "r²SCAN", "program": "dft", "energy_above_hull_meV_per_atom": 17, "magnetic_order": "none"}, "notes_on_the_results": {"notes": ["By Löwdin's projections, Sn1's valence shell holds 1.44 s and 2.57 p electrons, of which the p orbital along the axis of Vzz holds 0.86 electrons, and the two across it 0.86 each on average; Sn2's valence shell holds 1.44 s and 2.61 p electrons, of which the p orbital along the axis of Vzz holds 0.88 electrons, and the two across it 0.86 each on average. These counts move charge from anions to cations, so they compare only between sites with like neighbours, and to about 0.03 electron. In our tests an imbalance of under 0.2 electron followed the gradient poorly. In a few test crystals an s electron was worth about +3.6 mm/s of shift, and a p electron −0.4."]}, "run_times": {"this_property": ["r²SCAN single point with electric field gradients (16 atoms, 768 k-points): 30 s on 16 vCPUs (Intel Xeon).", "r²SCAN single point with electric field gradients (16 atoms, 324 k-points): 63 s on 4 vCPUs (Intel Xeon).", "r²SCAN single point (16 atoms, 864 k-points): 58 s on 16 vCPUs (Intel Xeon).", "Together these used 28 vCPU-minutes."]}}